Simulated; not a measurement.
{"material": "amorphous Ge₂₃Sb₂₂Se₅₅", "family": "infrared chalcogenide glasses", "design": {"base": "Se", "second": "Sb", "second_percent": 22, "third": "Ge", "third_percent": 23, "fourth": null, "fourth_percent": 0}, "nominal_atomic_percent": {"Ge": 23.0, "Sb": 22.0, "Se": 55.0}, "method": "One cell of this glass, which learned potentials quenched from the melt and DFT then relaxed. One cell's values scatter about the glass's. The melts were cooled under a load, which was chosen to bring six trial glasses near their measured densities. So fast a quench leaves more disorder than a real glass has, and the composition may really crystallise or unmix. VASP then calculated the cells in r²SCAN+rVV10 at one k-point, without spin. A cell counts as relaxed if no force is over 0.15 eV/Å. A learned potential proposes how the ions follow a strain or a field, and directions in which it slides are pinned. That can leave one cell's modulus a fifth too high. The moduli are Voigt's averages, an upper bound. Neighbours are counted within 0.4 Å of the sum of their covalent radii but not across four-membered rings, and their means are over the atoms. The mean bond length averages each kind of bond's median. The formation energy is from the elements' crystals and molecules, whose runs had their own cutoff and k-meshes, with no correction. The electrons' responses are plain r²SCAN's. The spectrum is of independent electrons on a finer mesh, with the empty bands raised by HSE06's shift. Tauc's line is fitted where α is 100,000 to 400,000 per cm. The index is at 1550 nm, from that spectrum alone. The index leaves out the defects' absorption, below the Tauc gap or under 0.25 eV in r²SCAN. A nearly gapless cell's index can be a fifth from the others'.", "check_against_measurements": {"summary": "Against measurements on chalcogenide films and glasses, this method's mean error, and its root-mean-square error in a change, were: density 3% low and 4% (32 cases, and 1 with no value); Young's modulus 14% low and 20% (32 cases); index 7% high and 11% (18 cases); dielectric constant κ 4% high and 24% (8 cases, and 2 with no value); Tauc gap 22% low and 29% (27 cases). Over amorphous materials of all sorts, they were 1% high and 2% for 50 bond lengths, and 1% high and 13% for 53 coordination numbers. Between like materials the Tauc gap did no better than predicting no change. There were too few cases to judge dielectric constant κ. No formation energy or thermal conductivity was compared.", "properties": {"density": {"bar": "met", "least_change_taken_as_resolved": "10%"}, "Young's modulus": {"bar": "missed, with an error in a change of 20%, against a bar of 13% and 44% for predicting no change", "least_change_taken_as_resolved": "22%"}, "refractive index": {"bar": "missed, with an error in a change of 11%, against a bar of 3.5% and 22% for predicting no change", "least_change_taken_as_resolved": "13%"}, "mean bond length": {"bar": "missed, with an error in a change of 2.7% among films, against a bar of 2% and 22% for predicting no change", "least_change_taken_as_resolved": "4%"}, "mean coordination number": {"bar": "missed, with an error in a change of 13% (15% among films), against a bar of 10% and 69% for predicting no change", "least_change_taken_as_resolved": "17%"}}, "failed": {"Tauc gap, between like materials": "an error in a change of 29%, against a bar of 9% and 24% for predicting no change"}}, "atoms_in_the_cell": {"Ge": 23, "Sb": 22, "Se": 55}, "density_g_per_cm3": 4.934, "youngs_modulus_gpa": 21.9, "mean_coordination": 2.8, "mean_bond_length_angstrom": 2.56, "formation_energy_ev_per_atom": -0.153, "static_dielectric_constant": 18.863, "refractive_index": 3.382, "tauc_gap_ev": 0.958, "bulk_modulus_gpa": 16.584, "shear_modulus_gpa": 8.555, "electronic_dielectric_constant": 10.313, "hse06_gap_between_levels_at_gamma_ev": 1.209, "failures": [], "structure_from_the_learned_potential": {"cubic_cell_side_angstrom": 14.241, "positions_angstrom": {"Ge": [[2.384, 3.892, 7.309], [3.743, 12.591, 7.731], [13.68, 12.137, 12.704], [12.471, 6.978, 13.848], [1.274, 7.237, 8.494], [2.907, 2.621, 0.042], [3.824, 7.673, 10.991], [10.935, 12.717, 1.104], [4.259, 5.326, 8.17], [10.682, 12.686, 8.85], [2.202, 3.336, 4.898], [3.097, 12.267, 3.352], [6.77, 5.133, 7.52], [13.629, 1.221, 13.395], [11.537, 7.642, 7.113], [2.201, 13.391, 14.119], [9.078, 1.337, 13.926], [9.832, 4.481, 5.582], [9.637, 1.58, 7.611], [9.472, 6.433, 11.969], [11.774, 3.757, 12.628], [9.452, 14.154, 3.662], [2.669, 0.312, 6.602]], "Sb": [[10.145, 4.554, 1.94], [2.693, 5.151, 3.013], [6.471, 3.743, 13.835], [5.905, 2.057, 8.761], [12.857, 10.091, 11.03], [0.477, 11.094, 6.17], [5.054, 7.597, 2.727], [7.005, 11.043, 2.902], [8.893, 6.894, 4.712], [7.295, 1.165, 6.333], [13.274, 0.748, 7.576], [9.21, 9.309, 9.632], [7.162, 14.09, 10.144], [4.053, 11.031, 10.904], [6.404, 8.264, 13.742], [1.967, 9.471, 0.16], [11.38, 10.784, 3.986], [5.867, 11.164, 6.99], [13.346, 5.198, 5.453], [4.92, 12.879, 0.287], [0.323, 8.633, 2.603], [1.974, 3.818, 11.25]], "Se": [[1.334, 7.507, 10.84], [4.177, 13.503, 9.893], [11.732, 13.563, 13.189], [12.062, 3.173, 0.685], [8.121, 2.895, 1.511], [1.494, 4.436, 13.725], [2.07, 1.799, 8.43], [3.55, 1.897, 12.105], [4.723, 3.109, 1.458], [1.753, 0.996, 1.344], [7.404, 3.863, 5.523], [8.963, 11.735, 4.639], [7.212, 7.031, 11.566], [8.665, 13.486, 1.15], [7.92, 7.215, 7.193], [3.954, 7.301, 13.538], [4.301, 5.142, 10.616], [1.89, 11.233, 8.341], [11.292, 8.059, 4.517], [11.874, 13.748, 3.004], [10.837, 7.371, 10.225], [4.818, 5.655, 4.391], [10.871, 10.367, 1.496], [5.489, 12.759, 4.132], [13.027, 5.636, 11.994], [2.413, 10.226, 4.661], [10.88, 3.668, 7.592], [10.424, 11.063, 11.259], [5.979, 11.581, 12.593], [10.722, 2.985, 3.923], [1.101, 6.769, 4.531], [13.879, 8.674, 7.576], [0.565, 13.877, 5.592], [3.751, 1.501, 4.858], [10.606, 9.904, 7.526], [12.833, 2.177, 11.246], [7.013, 6.494, 1.341], [7.657, 3.889, 9.311], [3.44, 7.488, 7.555], [11.033, 14.196, 6.405], [4.053, 10.658, 1.541], [13.474, 6.368, 1.648], [6.445, 8.98, 4.404], [0.468, 11.852, 0.767], [1.024, 13.827, 11.974], [10.109, 7.261, 14.099], [9.756, 0.779, 9.894], [9.495, 4.027, 12.032], [13.128, 13.045, 9.268], [6.793, 1.24, 12.965], [13.33, 9.117, 13.447], [0.322, 4.991, 7.985], [7.652, 12.925, 7.732], [14.102, 2.848, 4.7], [5.806, 9.987, 9.337]]}}, "structure_relaxed_by_dft": {"cubic_cell_side_angstrom": 14.302, "positions_angstrom": {"Ge": [[2.177, 3.776, 7.703], [3.706, 12.706, 7.755], [13.704, 12.128, 12.633], [12.43, 7.114, 13.791], [1.294, 7.097, 8.627], [3.03, 2.65, 0.134], [3.914, 7.589, 10.989], [10.809, 12.75, 1.108], [4.278, 4.897, 8.463], [10.791, 12.716, 8.901], [2.24, 3.593, 5.175], [3.144, 12.084, 3.583], [6.822, 5.557, 7.642], [13.586, 1.059, 13.848], [11.095, 7.689, 6.922], [2.16, 13.488, 13.972], [9.297, 1.646, 14.018], [9.695, 4.418, 5.522], [9.708, 1.552, 7.579], [9.525, 6.283, 11.693], [11.967, 3.602, 12.829], [9.516, 14.231, 3.739], [2.536, 0.304, 6.669]], "Sb": [[10.189, 4.873, 2.011], [2.186, 5.58, 3.066], [6.549, 3.866, 13.915], [6.061, 2.24, 9.007], [12.708, 9.935, 10.693], [0.861, 10.617, 6.236], [5.023, 7.852, 2.625], [7.106, 11.144, 2.842], [8.839, 6.568, 4.13], [7.252, 1.298, 6.505], [13.358, 0.725, 7.593], [9.264, 9.376, 9.267], [7.366, 14.248, 10.299], [4.167, 11.029, 10.827], [6.493, 8.522, 13.751], [2.018, 9.623, 14.074], [11.171, 10.679, 3.958], [5.84, 11.287, 6.961], [13.243, 5.089, 5.747], [4.802, 13.003, 0.165], [0.944, 8.383, 2.246], [1.914, 3.956, 11.486]], "Se": [[1.381, 7.358, 10.973], [4.288, 13.498, 9.943], [11.664, 13.56, 13.309], [12.333, 2.922, 0.746], [8.196, 3.176, 1.566], [1.578, 4.477, 14.02], [1.906, 1.559, 8.637], [3.523, 1.945, 12.234], [4.861, 3.18, 1.49], [1.992, 0.891, 1.382], [7.299, 3.891, 5.639], [8.863, 11.73, 4.718], [7.242, 7.429, 11.561], [8.602, 13.594, 1.368], [8.578, 7.502, 7.235], [4.005, 7.549, 13.566], [4.331, 5.076, 10.961], [1.916, 11.307, 8.495], [11.062, 7.975, 4.231], [11.882, 13.651, 3.007], [11.18, 7.755, 10.089], [4.48, 5.979, 4.248], [10.738, 10.386, 1.412], [5.508, 12.916, 3.962], [13.037, 5.592, 12.088], [3.166, 10.046, 5.126], [10.785, 3.708, 7.558], [10.485, 11.238, 11.099], [6.001, 11.657, 12.607], [10.792, 3.088, 3.869], [0.753, 6.758, 4.904], [14.062, 8.579, 7.639], [0.495, 13.78, 5.717], [3.649, 1.593, 5.049], [10.932, 10.182, 7.366], [13.241, 2.069, 11.57], [6.971, 6.646, 1.281], [7.726, 4.144, 9.442], [3.437, 7.097, 7.714], [11.096, 0.021, 6.326], [3.95, 10.796, 1.426], [13.412, 6.587, 1.586], [6.539, 9.055, 4.339], [0.536, 11.948, 0.628], [1.084, 13.751, 11.872], [10.072, 7.261, 13.932], [9.892, 0.814, 9.881], [9.678, 3.562, 12.276], [13.203, 13.117, 9.331], [6.944, 1.378, 13.033], [13.257, 9.25, 13.219], [0.083, 4.935, 8.296], [7.638, 13.004, 7.863], [14.212, 2.861, 4.949], [5.775, 9.871, 9.138]]}}, "run_times": ["melt and quench on a learned NEP in LAMMPS, and an anneal on PET-MAD-S 1.6, 6 runs (100 atoms): 1,056 to 1,681 s each on 4 vCPUs (AMD EPYC).", "r²SCAN+rVV10 relaxation in VASP, 6 runs (100 atoms): 877 to 1,812 s each on 16 vCPUs (AMD EPYC, Intel Xeon).", "r²SCAN response to a field in VASP, 4 runs (100 atoms): 2,093 to 4,800 s each on 16 vCPUs (AMD EPYC).", "r²SCAN+rVV10 force constants in VASP, 3 runs (100 atoms): 549 to 954 s each on 16 vCPUs (AMD EPYC).", "r²SCAN+rVV10 elastic constants in VASP, 6 runs (100 atoms): 673 to 2,321 s each on 16 vCPUs (AMD EPYC, Intel Xeon).", "HSE06 levels in VASP, 4 runs (100 atoms): 160 to 233 s each on 16 vCPUs (AMD EPYC).", "r²SCAN optical spectrum in VASP, 4 runs (100 atoms): 427 to 1,017 s each on 16 vCPUs (AMD EPYC, Intel Xeon)."]}